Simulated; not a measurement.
{"formula": "Sr3Lu4O9", "space_group": "R3", "property": "Seebeck coefficient against doping and temperature", "of": {"carriers": "holes"}, "method": {"name": "Boltzmann equation at a constant relaxation time, on r²SCAN's bands with spin–orbit coupling", "program": "The DFT code and BoltzTraP2 26.3.1", "known_error": "In our only tests with gaps over 1 eV in r²SCAN, on three oxides and TiCoSb, whose gaps reach 2.2 eV, it fell short of all 14 measured coefficients, typically by a third. Our checks add no k-points between the lines that a note describes, so a value can occasionally be off by several times what they show, above all where many bands cross near an edge, as in a supercell."}, "notes": ["r²SCAN puts lutetium's filled 4f level too high, which may make the holes too heavy. In our tests on 66 wide-gap oxides of Lu, their conductivity mass in r²SCAN was typically 1.5 times that on HSE06's bands, and in 20 it was over twice that.", "Each mass is that of one parabolic band with as many holes and the same conductivity or Seebeck coefficient.", "The values without an axis are for grains of all orientations side by side.", "While one sign of carrier conducts, the coefficient depends on how the relaxation time changes with energy, and not on its length. The second set of values has scattering in proportion to the density of states, which in doped crystals missed measurements by more, nearly always falling short, and sometimes had the wrong sign.", "Doping only moves the Fermi level in the static crystal's bands, which is crude at 10²¹ per cm³. Phonon drag and polarons are left out, and whether the crystal can be so doped or so heated isn't calculated.", "The remaining notes are on the crystal's structure and ground state.", "The gap in r²SCAN is typically 20 to 30% too narrow, by our tests."], "caution": "Some of these results are doubtful; see the notes after them.", "values": {"net_doping_per_cm3": [1e+18, 1e+19, 1e+20, 1e+21], "seebeck_coefficient_microvolt_per_K": {"300 K": [710, 512, 318, 143], "600 K": [793, 595, 397, 201], "900 K": [830, 631, 433, 235]}, "seebeck_coefficient_with_scattering_by_density_of_states_microvolt_per_K": {"300 K": [607, 409, 215, 54], "600 K": [724, 526, 328, 140], "900 K": [782, 583, 385, 191]}, "seebeck_coefficient_by_axis_microvolt_per_K": {"a": {"300 K": [743, 545, 350, 166], "600 K": [807, 608, 410, 212], "900 K": [835, 637, 438, 239]}, "c": {"300 K": [682, 484, 290, 116], "600 K": [776, 578, 380, 187], "900 K": [822, 624, 426, 230]}}, "conductivity_over_relaxation_time_1e18_per_ohm_m_s": {"300 K": [0.0049, 0.049, 0.47, 3.7], "600 K": [0.0025, 0.025, 0.25, 2.2], "900 K": [0.0016, 0.016, 0.16, 1.5]}, "conductivity_over_relaxation_time_by_axis_1e18_per_ohm_m_s": {"a": {"300 K": [0.0033, 0.033, 0.33, 2.9], "600 K": [0.002, 0.02, 0.2, 1.9], "900 K": [0.0014, 0.014, 0.14, 1.3]}, "c": {"300 K": [0.008, 0.08, 0.75, 5.1], "600 K": [0.0034, 0.034, 0.33, 2.8], "900 K": [0.0021, 0.021, 0.21, 1.9]}}, "fermi_level_below_the_valence_band_top_eV": {"300 K": [-0.15, -0.09, -0.03, 0.04], "600 K": [-0.38, -0.26, -0.14, -0.01], "900 K": [-0.62, -0.44, -0.26, -0.08]}, "conductivity_mass_in_electron_masses": {"300 K": [5.8, 5.8, 6.0, 7.7], "600 K": [11, 11, 11, 13], "900 K": [17, 17, 17, 19]}, "seebeck_mass_in_electron_masses": {"300 K": [5.3, 5.3, 5.5, 5.7], "600 K": [5.1, 5.1, 5.1, 4.9], "900 K": [4.5, 4.5, 4.5, 4.3]}, "highest_power_factor_over_relaxation_time_1e10_W_per_m_K2_s": {"300 K": 7.8, "600 K": 8.8, "900 K": 8.3}, "doping_at_that_power_factor_per_cm3": {"300 K": 7e+20, "600 K": 1e+21, "900 K": 1e+21}, "seebeck_coefficient_at_that_power_factor_microvolt_per_K": {"300 K": 173, "600 K": 201, "900 K": 235}, "gap_of_these_bands_eV": 3.62}, "structure": {"cell": {"a": 5.862, "c": 24.71}, "sites": [["Sr", "3a", 0, 0, 0], ["Sr", "3a", 0, 0, 0.1704], ["Sr", "3a", 0, 0, 0.568], ["Lu", "3a", 0, 0, 0.3047], ["Lu", "3a", 0, 0, 0.4296], ["Lu", "3a", 0, 0, 0.743], ["Lu", "3a", 0, 0, 0.8685], ["O", "9b", 0.0218, 0.6133, 0.0351], ["O", "9b", 0.0821, 0.3449, 0.4775], ["O", "9b", 0.0875, 0.7491, 0.9188]], "relaxed_in": "r²SCAN", "starting_structure": "a guess, made by putting other elements into another crystal's structure, and relaxing or resizing it with learned potentials"}, "ground_state": {"method": "r²SCAN", "program": "dft", "energy_above_hull_meV_per_atom": 53, "magnetic_order": "none"}, "notes_on_the_results": {"notes": ["The holes are so heavy that they may hop rather than move in bands, which the calculation assumes.", "The bands have a gap of 3.62 eV, against a gap of 3.81 eV without spin–orbit coupling.", "Within 0.3 eV of their top, the valence bands have maxima at Γ (one valley), at the zone-boundary point k = (0, 0, 1.5) (one valley, in one spin–orbit branch, 0.09 eV lower), at Γ (one valley, 0.13 eV lower) and at the zone-boundary point k = (0, 0, 1.5) (one valley, in one spin–orbit branch, 0.18 eV lower). Here k is in the reciprocal axes of the conventional cell. Valleys with a barrier of under 15 meV between them count as one. Where the coupling parts the spins, a valley that is named for a point may lie beside it. Where two bands cross, the interpolation can make the crossing look like a valley.", "The sums count the calculated bands' states within 1.2 eV of the band edges, with BoltzTraP2's limit on the Fermi function's argument (fd._FD_XMAX) set to 60. For the second set, our script finds the mean squared velocity at each energy in bins of 0.005 meV, on up to eight randomly shifted k-meshes.", "BoltzTraP2 interpolated the bands from 297 k-points that symmetry leaves distinct, and misses further points near the edges by about 1 meV. The crystal's lattice planes lie up to 8.2 Å apart, so each k-point near a band edge was put on a line of 16 across the zone, at right angles to those planes. As a check, the sums were repeated with lines of half as many, and with a Fourier series that is smoother from one line to the next, each time with other random shifts. That changes the given tables of Seebeck coefficients and conductivities by 3% or less, with a coefficient's size taken as at least 86 μV/K and at most 500.", "The highest power factor is sought among the dopings of 10¹⁷ to 10²¹ per cm³ that give the coefficient the carriers' own sign, and leave the Fermi level within 0.5 eV of the gap. At 600 and 900 K it is still rising at one of those limits."]}, "run_times": {"this_property": ["r²SCAN+SOC single point with band energies, 3 runs (16 atoms, 49 k-points): from 32 s (bands at 28 k-points) to 45 s (bands at 52 k-points) on 16 vCPUs (AMD EPYC), summing to 1.9 min.", "r²SCAN+SOC single point with band energies (16 atoms, 49 k-points, bands at 212 k-points): 3.5 min on 16 vCPUs (Intel Xeon).", "BoltzTraP2, band interpolation and Boltzmann transport, 3 runs (16 atoms, 40 bands): from 85 s (201 irreducible k-points) to 88 s (297 irreducible k-points) on 4 vCPUs (AMD EPYC), summing to 4.3 min.", "BoltzTraP2, band interpolation and search for valleys (16 atoms, 40 bands, 91 irreducible k-points): 3 s on 4 vCPUs (AMD EPYC).", "Together these used 1.7 vCPU-hours."]}}